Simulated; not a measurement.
{"formula": "Al2SnO4F2", "space_group": "Pnma", "property": "spin–orbit splittings at the band edges", "method": {"name": "r²SCAN with spin–orbit coupling", "program": "dft", "known_error": "In our tests on 11 semiconductors with no atom heavier than tellurium, r²SCAN's split-off energies were typically 5% under the measured ones (in Carrier and Wei, arXiv:cond-mat/0403409), while its gaps are usually too narrow, and its spin splittings have had only one test against measurement (Sakano et al., arXiv:1205.3005)."}, "notes": ["The bands, and so the gap, were made self-consistent with spin–orbit coupling, with no atom moved.", "The crystal has an inversion, which with time reversal keeps every level twofold, so no band's spins are split.", "The remaining notes are on the crystal's structure and ground state.", "The gap in r²SCAN is typically 20 to 30% too narrow, by our tests."], "values": {"r²SCAN_gap_without_the_coupling_eV": 3.76, "r²SCAN_gap_with_the_coupling_eV": 3.76, "valence_top_at": "Γ", "conduction_bottom_at": "Γ", "valence_spin_splitting_meV": 0, "valence_spin_splitting_coefficient_α_eV_Å": 0, "conduction_spin_splitting_meV": 0, "conduction_spin_splitting_coefficient_α_eV_Å": 0}, "structure": {"cell": {"a": 9.38, "b": 8.683, "c": 4.948}, "sites": [["Al", "8d", 0.1293, 0.0812, 0.0737], ["Sn", "4c", 0.4385, 0.25, 0.9156], ["O", "4c", 0.0401, 0.25, 0.2464], ["O", "4c", 0.2309, 0.25, 0.9363], ["O", "8d", 0.0089, 0.5708, 0.2042], ["F", "8d", 0.2464, 0.5492, 0.8643]], "relaxed_in": "r²SCAN", "starting_structure": "a calculated one from the Open Quantum Materials Database"}, "ground_state": {"method": "r²SCAN", "program": "dft", "energy_above_hull_meV_per_atom": 72, "magnetic_order": "none"}, "notes_on_the_results": {"notes": ["Without the coupling, neither edge is a threefold level that lies clear of the other bands, so no split-off energy is given."]}, "run_times": {"this_property": ["r²SCAN+SOC single point with band energies (36 atoms, 24 k-points, with a search for the band edges over many further k-points): 31 s on 16 vCPUs (Intel Xeon)."]}}